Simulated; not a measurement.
{"formula": "Cu3VSe4", "space_group": "P-43m", "property": "point defect", "of": {"defect": "interstitial V"}, "method": {"name": "HSE06 supercell at one k-point, with the atoms held where r²SCAN left them after a search in PBEsol, and corrected for its size", "program": "VASP 6.6.1, with our DFT code for the band gap and the permittivities, and pydefect 0.10.1 for the correction", "known_error": "This sort of defect wasn't checked systematically, but donors' levels deeper than 0.1 eV were 0.3 eV from measured ones on average, and anion vacancies' 0.5 eV."}, "notes": ["VASP then ran HSE06 on five of the defect's structures and on the perfect cell, with the atoms held. Those are the states that were stable in r²SCAN or might become so, with any other spin that lay lowest in PBEsol but that neither of the two could hold, and the hybrid hasn't tested any other charge. The valence-band top is the perfect cell's highest level, moved by r²SCAN's step from its k-point to the true top, and the gap of 1.7 eV is HSE06's by our DFT code.", "Only its likeliest places were calculated, so a lower one may have been missed. Only the nearest neighbours are listed, so longer bonds may be left out.", "The remaining notes are on the crystal's structure and ground state.", "r²SCAN puts Cu's and Ag's filled d levels too high, so such a compound's gap is typically 0.6 to 1.1 eV too narrow, and can close."], "caution": "Some of these results are doubtful; see the notes after them.", "structure": {"cell": {"a": 5.582}, "sites": [["Cu", "3c", 0, 0.5, 0.5], ["V", "1b", 0.5, 0.5, 0.5], ["Se", "4e", 0.2573, 0.2573, 0.2573]], "relaxed_in": "r²SCAN", "starting_structure": "a calculated one from the Materials Project"}, "values": {"host_band_gap_eV": 1.73, "stable_charges": null, "transition_levels": [{"charges": "+2/+1", "above_valence_band_eV": null, "below_conduction_band_eV": null}, {"charges": "+1/0", "above_valence_band_eV": null, "below_conduction_band_eV": null}, {"charges": "0/-1", "above_valence_band_eV": null, "below_conduction_band_eV": null}]}, "ground_state": {"method": "r²SCAN", "program": "our DFT code", "energy_above_hull_meV_per_atom": 0, "magnetic_order": "none"}, "notes_on_the_results": {"notes": ["Charges from +3 to −1 were calculated, in a supercell of 48 atoms whose images lie 9.7 Å apart. There, at one mean-value k-point, away from Γ, VASP relaxed 24 defect structures with PBEsol, and then, with r²SCAN, the best at each charge that the defect held. A relaxation stops, often at its first step in the second functional, once it is predicted to gain under 4 meV more in the first or 8 meV in the second, and that gain is counted. One that runs out of steps may have up to 50 meV left. The size correction (after Kumagai and Oba) uses a static permittivity of 8.1.", "As the Fermi level rises through the gap, the defect's charge seems to go from +2 to +1, then 0, then −1. (+2/+1) isn't settled, and came out 0.22 eV above the valence-band top and 1.51 eV below the conduction-band bottom. (+1/0) isn't settled, and came out 0.58 eV above the valence-band top and 1.15 eV below the conduction-band bottom. (0/−1) isn't settled, and came out 1.16 eV above the valence-band top and 0.57 eV below the conduction-band bottom.", "Counting from the valence-band top, the study from r²SCAN's energies, in the same gap, has (+2/+1) at 0.52 eV; (+1/0) at 0.99 eV; (0/−1) at 1.32 eV.", "At a charge of +2, with three unpaired electrons and 80% of the atoms' spin on one V, it has 3 Cu at 2.66 Å, 6 Se at 2.66 to 2.90 Å and 1 V at 2.73 Å. At a charge of +1, with two unpaired electrons and 80% of the atoms' spin on two V, it has 1 V at 2.57 Å, 3 Cu at 2.62 Å and 6 Se at 2.74 to 2.77 Å. At a charge of 0, with five unpaired electrons and 84% of the atoms' spin on three V, it has 6 Se at 2.58 to 3.00 Å, 3 Cu at 2.69 Å and 1 V at 2.82 Å. At a charge of −1, with four unpaired electrons and 83% of the atoms' spin on four V, it has 1 V at 2.58 Å, 3 Cu at 2.64 Å and 6 Se at 2.65 to 2.85 Å.", "In HSE06 some of the charge is in a band at a charge of +3, so that state is left out.", "At a charge of +1, HSE06 leaves a force of 1.2 eV/Å, net of any in the perfect cell, on an atom, so that state might gain up to some tenths of an eV by relaxing.", "Where V has a partly filled d or f shell, its levels are less sure, since its structures and spins come from semilocal functionals, and a hybrid too can misplace such a shell. At a charge of −1 the host's own atoms have taken moments in the hybrid, which the runs without spin lack. That can make it far too stable, so these levels and energies can't be trusted. That near the valence-band top, and at so high a charge, (+2/+1) may not lie in the gap at all, given the error of the correction for the cell's size.", "In r²SCAN another spin lay about as low at a charge of +1 and 0. The hybrid may not have been run with that spin, so such a charge may be more stable than it seems here."]}, "run_times": {"this_property": ["Our DFT code, r²SCAN single point (8 atoms, 54 k-points): 7 s on 4 vCPUs (AMD EPYC).", "Our DFT code, HSE06 single point with band energies (8 atoms, 5×5×5 k-mesh, bands at 4 k-points): 63 s on 16 vCPUs (AMD EPYC).", "Our DFT code, r²SCAN single point with band energies (8 atoms, 108 k-points, bands at 4 k-points): 13 s on 4 vCPUs (Intel Xeon).", "Our DFT code, r²SCAN DFPT Γ-point phonons, permittivity and Born charges with their ground state (8 atoms, 128 k-points, further k-points of its own for the field's response): 59 s on 4 vCPUs (AMD EPYC 9R45).", "pydefect, finite-size charge corrections, 34 runs: 1 to 4 s each on 4 vCPUs, summing to 84 s.", "Its runs, timed or not, include those on the perfect crystal, and the semilocal search for the defect's structures."]}}